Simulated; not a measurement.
{"material": "amorphous Zr₀.₉Al₀.₁O₁.₆₇N₀.₁₉ on GaN", "family": "amorphous insulators on GaN and silicon carbide", "design": {"channel": "GaN", "host": "Zr", "guest": "Al", "share": 0.1, "nitrogen": 0.1}, "what": "one periodic stack of amorphous Zr₀.₉Al₀.₁O₁.₆₇N₀.₁₉ and GaN(0001), with two interfaces", "formula": "Al4Ga120Zr34H18N128O71", "method": "Quenched from the melt with the learned potential PET-MAD, and partly relaxed in r²SCAN with the channel's inner planes held. The barriers use this stack's line-up, HSE06 edges for the channel, and dielectric-dependent PBE0 edges for the vibrating glass. The channel is two mirrored halves, whose backs are capped with hydrogen and face each other across a gap.", "check_against_measurements": {"summary": "Barriers for holes were compared with 18 photoemission values from three groups, mostly of simple oxides on GaN. A change of insulator within one group's values was 0.63 eV off, against 1.03 eV for predicting no change, but among the metal oxides alone it was hardly better than predicting no change. Barriers for electrons failed the same check (1.6 eV off, no better than no change), and oxynitrides, the interface's own dipole and the other properties are unchecked.", "properties": {"barrier for holes": {"bar": "missed, with an error in a change of 0.63 eV, where 0.5 was allowed and predicting no change gives 1.03", "least_change_taken_as_resolved": "0.65 eV"}}, "failed": {"barrier for electrons": "an error in a change of 1.63 eV, against a bar of 0.50 and 1.60 for predicting no change"}}, "known_limit": "Against 12 measured cases on GaN and SiC, ten of this method's conduction edges were within about 0.8 eV, as often high as low. MgO's was about 3 eV too low, and that of an oxide of Al and Ti 1.5 eV too high. So a change in the barrier for electrons between insulators was no better than predicting none.", "caveats": ["By our own rule, a cell is partly crystallised if its cations' strongest Bragg peak is over half a perfect crystal's. Glassy ones have 0.15 to 0.4 of it, and some lie between.", "The hybrid's gaps of these glasses can miss those of real films by about 2 eV either way. Silica's is 9.9 eV against a measured 8.9 (Afanas'ev and Stesmans, 2000), and MgO's barriers on GaN are 2.3 eV for holes and 0.1 for electrons, against a measured 1.2 and 2.8 (Supardan and colleagues, 2019)."], "against_photoemission": "This very pair wasn't compared. In the check's ZrO₂ on GaN, the insulator's conduction edge over the channel's valence edge is 0.32 eV below one group's measured value, and the barrier for holes is 0.75 eV above one group's measured value. Nitrogen moves the valence edge, and this design may miss by another amount.", "quench_ps": 13.8, "partly_crystallised": false, "strongest_bragg_peak_of_the_cations": 0.396, "barriers_ev": {"electrons": 1.321, "holes": 0.343}, "r2scan_gap_at_one_k_point_ev": 2.239, "largest_force_left_ev_angstrom": 0.039, "structure_from_learned_potential": {"lattice_angstrom": [[9.567, 5.524, 0.0], [-9.567, 5.524, 0.0], [0.0, 0.0, 44.323]], "sites_fractional": [["Ga", 0.9999, 0.5018, 0.6331], ["Ga", 0.17, 0.8352, 0.6323], ["Ga", 0.0025, 0.9988, 0.6322], ["Ga", 0.1692, 0.3361, 0.6318], ["Ga", 0.3319, 0.6661, 0.634], ["Ga", 0.3337, 0.1678, 0.6353], ["Ga", 0.5002, 0.4982, 0.6326], ["Ga", 0.6677, 0.8319, 0.6332], ["Ga", 0.5011, 0.9984, 0.6321], ["Ga", 0.6665, 0.3355, 0.6319], ["Ga", 0.837, 0.666, 0.6317], ["Ga", 0.83, 0.1627, 0.6309], ["N", 0.1677, 0.6675, 0.6182], ["N", 0.3356, 0.0021, 0.619], ["N", 0.1687, 0.1684, 0.6187], ["N", 0.3353, 0.5025, 0.6188], ["N", 0.4993, 0.8312, 0.6189], ["N", 0.498, 0.3316, 0.618], ["N", 0.6684, 0.6655, 0.6191], ["N", 0.8346, 0.997, 0.6178], ["N", 0.6653, 0.1667, 0.6183], ["N", 0.8339, 0.4985, 0.6176], ["N", 0.0024, 0.8334, 0.6182], ["N", 0.9994, 0.3334, 0.6191], ["Ga", 0.1671, 0.6669, 0.5745], ["Ga", 0.3336, 0.0008, 0.5747], ["Ga", 0.1676, 0.1669, 0.5746], ["Ga", 0.3339, 0.5009, 0.5745], ["Ga", 0.4996, 0.8327, 0.5746], ["Ga", 0.4992, 0.3326, 0.5744], ["Ga", 0.6668, 0.6665, 0.5746], ["Ga", 0.8336, 0.9991, 0.5741], ["Ga", 0.6662, 0.1668, 0.5741], ["Ga", 0.8335, 0.4996, 0.574], ["Ga", 0.0005, 0.8334, 0.5741], ["Ga", 0.0001, 0.3338, 0.5745], ["N", 0.0, 0.5, 0.56], ["N", 0.1667, 0.8333, 0.56], ["N", 0.0, 0.0, 0.56], ["N", 0.1667, 0.3333, 0.56], ["N", 0.3333, 0.6667, 0.56], ["N", 0.3333, 0.1667, 0.56], ["N", 0.5, 0.5, 0.56], ["N", 0.6667, 0.8333, 0.56], ["N", 0.5, 0.0, 0.56], ["N", 0.6667, 0.3333, 0.56], ["N", 0.8333, 0.6667, 0.56], ["N", 0.8333, 0.1667, 0.56], ["Ga", 0.0, 0.5, 0.5158], ["Ga", 0.1667, 0.8333, 0.5158], ["Ga", 0.0, 0.0, 0.5158], ["Ga", 0.1667, 0.3333, 0.5158], ["Ga", 0.3333, 0.6667, 0.5158], ["Ga", 0.3333, 0.1667, 0.5158], ["Ga", 0.5, 0.5, 0.5158], ["Ga", 0.6667, 0.8333, 0.5158], ["Ga", 0.5, 0.0, 0.5158], ["Ga", 0.6667, 0.3333, 0.5158], ["Ga", 0.8333, 0.6667, 0.5158], ["Ga", 0.8333, 0.1667, 0.5158], ["N", 0.1667, 0.6667, 0.5014], ["N", 0.3333, 1.0, 0.5014], ["N", 0.1667, 0.1667, 0.5014], ["N", 0.3333, 0.5, 0.5014], ["N", 0.5, 0.8333, 0.5014], ["N", 0.5, 0.3333, 0.5014], ["N", 0.6667, 0.6667, 0.5014], ["N", 0.8333, 1.0, 0.5014], ["N", 0.6667, 0.1667, 0.5014], ["N", 0.8333, 0.5, 0.5014], ["N", 0.0, 0.8333, 0.5014], ["N", 1.0, 0.3333, 0.5014], ["Ga", 0.1667, 0.6667, 0.4572], ["Ga", 0.3333, 1.0, 0.4572], ["Ga", 0.1667, 0.1667, 0.4572], ["Ga", 0.3333, 0.5, 0.4572], ["Ga", 0.5, 0.8333, 0.4572], ["Ga", 0.5, 0.3333, 0.4572], ["Ga", 0.6667, 0.6667, 0.4572], ["Ga", 0.8333, 1.0, 0.4572], ["Ga", 0.6667, 0.1667, 0.4572], ["Ga", 0.8333, 0.5, 0.4572], ["Ga", 0.0, 0.8333, 0.4572], ["Ga", 1.0, 0.3333, 0.4572], ["N", 0.0, 0.5, 0.4428], ["N", 0.1667, 0.8333, 0.4428], ["N", 0.0, 0.0, 0.4428], ["N", 0.1667, 0.3333, 0.4428], ["N", 0.3333, 0.6667, 0.4428], ["N", 0.3333, 0.1667, 0.4428], ["N", 0.5, 0.5, 0.4428], ["N", 0.6667, 0.8333, 0.4428], ["N", 0.5, 0.0, 0.4428], ["N", 0.6667, 0.3333, 0.4428], ["N", 0.8333, 0.6667, 0.4428], ["N", 0.8333, 0.1667, 0.4428], ["Ga", 0.0, 0.5, 0.3986], ["Ga", 0.1667, 0.8333, 0.3986], ["Ga", 0.0, 0.0, 0.3986], ["Ga", 0.1667, 0.3333, 0.3986], ["Ga", 0.3333, 0.6667, 0.3986], ["Ga", 0.3333, 0.1667, 0.3986], ["Ga", 0.5, 0.5, 0.3986], ["Ga", 0.6667, 0.8333, 0.3986], ["Ga", 0.5, 0.0, 0.3986], ["Ga", 0.6667, 0.3333, 0.3986], ["Ga", 0.8333, 0.6667, 0.3986], ["Ga", 0.8333, 0.1667, 0.3986], ["N", 0.1667, 0.6667, 0.3842], ["N", 0.3333, 1.0, 0.3842], ["N", 0.1667, 0.1667, 0.3842], ["N", 0.3333, 0.5, 0.3842], ["N", 0.5, 0.8333, 0.3842], ["N", 0.5, 0.3333, 0.3842], ["N", 0.6667, 0.6667, 0.3842], ["N", 0.8333, 1.0, 0.3842], ["N", 0.6667, 0.1667, 0.3842], ["N", 0.8333, 0.5, 0.3842], ["N", 0.0, 0.8333, 0.3842], ["N", 1.0, 0.3333, 0.3842], ["H", 0.3333, 1.0, 0.3612], ["H", 0.1667, 0.1667, 0.3612], ["H", 0.3333, 0.5, 0.3612], ["H", 0.5, 0.8333, 0.3612], ["H", 0.6667, 0.6667, 0.3612], ["H", 0.6667, 0.1667, 0.3612], ["H", 0.8333, 0.5, 0.3612], ["H", 0.0, 0.8333, 0.3612], ["H", 1.0, 0.3333, 0.3612], ["Ga", 0.004, 0.5048, 0.9999], ["Ga", 0.1666, 0.8359, 0.9999], ["Ga", 0.0015, 0.0076, 0.0006], ["Ga", 0.1676, 0.3383, 0.9976], ["Ga", 0.3366, 0.6734, 0.9982], ["Ga", 0.3287, 0.1642, 0.0011], ["Ga", 0.5049, 0.5061, 0.9994], ["Ga", 0.6689, 0.8389, 0.0007], ["Ga", 0.5014, 0.0047, 0.9999], ["Ga", 0.6677, 0.3371, 0.0009], ["Ga", 0.8348, 0.6733, 0.0033], ["Ga", 0.8347, 0.1719, 0.9993], ["N", 0.1686, 0.6705, 0.0144], ["N", 0.332, 0.9996, 0.0149], ["N", 0.1669, 0.1734, 0.0143], ["N", 0.3351, 0.5032, 0.0126], ["N", 0.5016, 0.8386, 0.0144], ["N", 0.4983, 0.3353, 0.0138], ["N", 0.6668, 0.6717, 0.0157], ["N", 0.8351, 0.0061, 0.0143], ["N", 0.6701, 0.1722, 0.0146], ["N", 0.8364, 0.5039, 0.0142], ["N", 0.0034, 0.8412, 0.0149], ["N", 0.0021, 0.3373, 0.0136], ["Ga", 0.1674, 0.6673, 0.0583], ["Ga", 0.3332, 0.9995, 0.0587], ["Ga", 0.1667, 0.1681, 0.0585], ["Ga", 0.3333, 0.5003, 0.0575], ["Ga", 0.4998, 0.8338, 0.0583], ["Ga", 0.4997, 0.3338, 0.0584], ["Ga", 0.666, 0.6672, 0.0592], ["Ga", 0.8335, 0.0008, 0.0585], ["Ga", 0.6674, 0.1671, 0.0585], ["Ga", 0.8342, 0.5, 0.0587], ["Ga", 0.0015, 0.8351, 0.0589], ["Ga", 0.0006, 0.3336, 0.058], ["N", 0.0, 0.5, 0.073], ["N", 0.1667, 0.8333, 0.073], ["N", 0.0, 0.0, 0.073], ["N", 0.1667, 0.3333, 0.073], ["N", 0.3333, 0.6667, 0.073], ["N", 0.3333, 0.1667, 0.073], ["N", 0.5, 0.5, 0.073], ["N", 0.6667, 0.8333, 0.073], ["N", 0.5, 0.0, 0.073], ["N", 0.6667, 0.3333, 0.073], ["N", 0.8333, 0.6667, 0.073], ["N", 0.8333, 0.1667, 0.073], ["Ga", 0.0, 0.5, 0.1172], ["Ga", 0.1667, 0.8333, 0.1172], ["Ga", 0.0, 0.0, 0.1172], ["Ga", 0.1667, 0.3333, 0.1172], ["Ga", 0.3333, 0.6667, 0.1172], ["Ga", 0.3333, 0.1667, 0.1172], ["Ga", 0.5, 0.5, 0.1172], ["Ga", 0.6667, 0.8333, 0.1172], ["Ga", 0.5, 0.0, 0.1172], ["Ga", 0.6667, 0.3333, 0.1172], ["Ga", 0.8333, 0.6667, 0.1172], ["Ga", 0.8333, 0.1667, 0.1172], ["N", 0.1667, 0.6667, 0.1316], ["N", 0.3333, 1.0, 0.1316], ["N", 0.1667, 0.1667, 0.1316], ["N", 0.3333, 0.5, 0.1316], ["N", 0.5, 0.8333, 0.1316], ["N", 0.5, 0.3333, 0.1316], ["N", 0.6667, 0.6667, 0.1316], ["N", 0.8333, 1.0, 0.1316], ["N", 0.6667, 0.1667, 0.1316], ["N", 0.8333, 0.5, 0.1316], ["N", 0.0, 0.8333, 0.1316], ["N", 1.0, 0.3333, 0.1316], ["Ga", 0.1667, 0.6667, 0.1758], ["Ga", 0.3333, 1.0, 0.1758], ["Ga", 0.1667, 0.1667, 0.1758], ["Ga", 0.3333, 0.5, 0.1758], ["Ga", 0.5, 0.8333, 0.1758], ["Ga", 0.5, 0.3333, 0.1758], ["Ga", 0.6667, 0.6667, 0.1758], ["Ga", 0.8333, 1.0, 0.1758], ["Ga", 0.6667, 0.1667, 0.1758], ["Ga", 0.8333, 0.5, 0.1758], ["Ga", 0.0, 0.8333, 0.1758], ["Ga", 1.0, 0.3333, 0.1758], ["N", 0.0, 0.5, 0.1902], ["N", 0.1667, 0.8333, 0.1902], ["N", 0.0, 0.0, 0.1902], ["N", 0.1667, 0.3333, 0.1902], ["N", 0.3333, 0.6667, 0.1902], ["N", 0.3333, 0.1667, 0.1902], ["N", 0.5, 0.5, 0.1902], ["N", 0.6667, 0.8333, 0.1902], ["N", 0.5, 0.0, 0.1902], ["N", 0.6667, 0.3333, 0.1902], ["N", 0.8333, 0.6667, 0.1902], ["N", 0.8333, 0.1667, 0.1902], ["Ga", 0.0, 0.5, 0.2344], ["Ga", 0.1667, 0.8333, 0.2344], ["Ga", 0.0, 0.0, 0.2344], ["Ga", 0.1667, 0.3333, 0.2344], ["Ga", 0.3333, 0.6667, 0.2344], ["Ga", 0.3333, 0.1667, 0.2344], ["Ga", 0.5, 0.5, 0.2344], ["Ga", 0.6667, 0.8333, 0.2344], ["Ga", 0.5, 0.0, 0.2344], ["Ga", 0.6667, 0.3333, 0.2344], ["Ga", 0.8333, 0.6667, 0.2344], ["Ga", 0.8333, 0.1667, 0.2344], ["N", 0.1667, 0.6667, 0.2488], ["N", 0.3333, 1.0, 0.2488], ["N", 0.1667, 0.1667, 0.2488], ["N", 0.3333, 0.5, 0.2488], ["N", 0.5, 0.8333, 0.2488], ["N", 0.5, 0.3333, 0.2488], ["N", 0.6667, 0.6667, 0.2488], ["N", 0.8333, 1.0, 0.2488], ["N", 0.6667, 0.1667, 0.2488], ["N", 0.8333, 0.5, 0.2488], ["N", 0.0, 0.8333, 0.2488], ["N", 1.0, 0.3333, 0.2488], ["H", 0.3333, 1.0, 0.2718], ["H", 0.1667, 0.1667, 0.2718], ["H", 0.3333, 0.5, 0.2718], ["H", 0.5, 0.8333, 0.2718], ["H", 0.6667, 0.6667, 0.2718], ["H", 0.6667, 0.1667, 0.2718], ["H", 0.8333, 0.5, 0.2718], ["H", 0.0, 0.8333, 0.2718], ["H", 1.0, 0.3333, 0.2718], ["O", 0.2261, 0.2272, 0.8782], ["O", 0.3722, 0.5514, 0.8981], ["O", 0.3107, 0.6621, 0.6759], ["Zr", 0.662, 0.3455, 0.7615], ["Al", 0.746, 0.7626, 0.8774], ["Zr", 0.7027, 0.5293, 0.933], ["O", 0.6753, 0.8354, 0.8506], ["O", 0.0423, 0.4223, 0.7721], ["Zr", 0.7561, 0.0325, 0.8264], ["O", 0.0142, 0.5292, 0.6743], ["O", 0.3705, 0.9661, 0.8473], ["O", 0.6815, 0.119, 0.9046], ["Zr", 0.6644, 0.9703, 0.7021], ["Zr", 0.9731, 0.6287, 0.8713], ["N", 0.8772, 0.2483, 0.8437], ["O", 0.827, 0.4658, 0.8441], ["O", 0.6558, 0.3401, 0.6737], ["Zr", 0.2539, 0.0429, 0.8668], ["O", 0.1145, 0.404, 0.8888], ["O", 0.0058, 0.0127, 0.9579], ["O", 0.3719, 0.7274, 0.8582], ["O", 0.1622, 0.6654, 0.903], ["O", 0.8535, 0.6516, 0.6733], ["N", 0.1462, 0.6709, 0.7244], ["Zr", 0.4554, 0.4066, 0.8817], ["O", 0.9814, 0.3165, 0.7183], ["O", 0.4021, 0.0472, 0.9005], ["Al", 0.1742, 0.6764, 0.943], ["Zr", 0.9916, 0.1597, 0.695], ["Zr", 0.0715, 0.7679, 0.7623], ["O", 0.4975, 0.4828, 0.6744], ["O", 0.0207, 0.0096, 0.6741], ["O", 0.1128, 0.8208, 0.8543], ["Zr", 0.4988, 0.952, 0.881], ["N", 0.3352, 0.6847, 0.9557], ["O", 0.0313, 0.5108, 0.9574], ["Zr", 0.4879, 0.6744, 0.9334], ["Zr", 0.9667, 0.4266, 0.8149], ["Zr", 0.1474, 0.5004, 0.7061], ["N", 0.4972, 0.8421, 0.7345], ["O", 0.8945, 0.6605, 0.9094], ["O", 0.8869, 0.4093, 0.8997], ["Zr", 0.4368, 0.2795, 0.8105], ["O", 0.223, 0.086, 0.824], ["Al", 0.0164, 0.6793, 0.6929], ["N", 0.2629, 0.8386, 0.7827], ["O", 0.7171, 0.043, 0.7832], ["O", 0.348, 0.998, 0.7224], ["O", 0.1339, 0.9922, 0.9067], ["O", 0.9702, 0.1582, 0.9075], ["N", 0.336, 0.1654, 0.6782], ["O", 0.5094, 0.0512, 0.9604], ["O", 0.5085, 0.9964, 0.6757], ["Zr", 0.3455, 0.3492, 0.704], ["O", 0.9534, 0.6088, 0.794], ["O", 0.3021, 0.1339, 0.9598], ["O", 0.2852, 0.267, 0.7834], ["Zr", 0.1792, 0.1844, 0.9283], ["O", 0.0041, 0.7968, 0.7194], ["O", 0.141, 0.3753, 0.8232], ["O", 0.3615, 0.5887, 0.7902], ["O", 0.1348, 0.8044, 0.9573], ["Zr", 0.7334, 0.2821, 0.8712], ["Zr", 0.9891, 0.3441, 0.9279], ["O", 0.4914, 0.1598, 0.7835], ["Zr", 0.4986, 0.6809, 0.8257], ["Zr", 0.2567, 0.787, 0.8271], ["Zr", 0.8668, 0.2115, 0.757], ["Zr", 0.6876, 0.531, 0.7009], ["O", 0.111, 0.5838, 0.845], ["O", 0.5752, 0.8512, 0.9064], ["O", 0.1689, 0.8341, 0.6747], ["O", 0.1616, 0.1805, 0.7198], ["Zr", 0.7904, 0.6424, 0.8077], ["Zr", 0.2074, 0.3939, 0.7772], ["O", 0.6251, 0.6072, 0.8987], ["O", 0.638, 0.7068, 0.7925], ["O", 0.6287, 0.6377, 0.7274], ["O", 0.835, 0.6869, 0.9619], ["Zr", 0.7677, 0.0063, 0.9269], ["O", 0.9537, 0.0554, 0.8317], ["O", 0.6507, 0.1555, 0.7317], ["O", 0.0168, 0.1777, 0.7745], ["O", 0.4891, 0.8588, 0.8084], ["O", 0.4589, 0.4884, 0.8394], ["O", 0.9411, 0.8311, 0.789], ["O", 0.7939, 0.3088, 0.7853], ["O", 0.6587, 0.8347, 0.6742], ["Zr", 0.9878, 0.8459, 0.9343], ["O", 0.8173, 0.1311, 0.6719], ["O", 0.8239, 0.6974, 0.8519], ["O", 0.1477, 0.9876, 0.7558], ["O", 0.5454, 0.5468, 0.9577], ["O", 0.1493, 0.322, 0.9547], ["Zr", 0.1622, 0.9991, 0.7084], ["O", 0.4565, 0.2472, 0.855], ["Zr", 0.3302, 0.8172, 0.7052], ["Zr", 0.4779, 0.9687, 0.773], ["Zr", 0.5004, 0.6655, 0.7524], ["O", 0.8439, 0.1808, 0.9567], ["O", 0.6696, 0.8535, 0.959], ["Zr", 0.5117, 0.1734, 0.6982], ["O", 0.6241, 0.0804, 0.8494], ["O", 0.6219, 0.3641, 0.9], ["O", 0.7943, 0.4944, 0.7312], ["O", 0.5113, 0.3337, 0.7248], ["O", 0.6566, 0.3565, 0.9589], ["O", 0.3895, 0.3103, 0.9221], ["O", 0.8417, 0.0428, 0.7261], ["Al", 0.2387, 0.5821, 0.8811], ["Zr", 0.0567, 0.2421, 0.858], ["N", 0.3098, 0.4866, 0.7325], ["Zr", 0.0788, 0.0465, 0.792], ["Zr", 0.4866, 0.1836, 0.9359], ["O", 0.8385, 0.8764, 0.9072], ["O", 0.1708, 0.3465, 0.6747], ["N", 0.6232, 0.4453, 0.794]]}, "structure_after_r2scan": {"lattice_angstrom": [[9.567, 5.524, 0.0], [-9.567, 5.524, 0.0], [0.0, 0.0, 44.323]], "sites_fractional": [["Ga", 0.9999, 0.5003, 0.6332], ["Ga", 0.17, 0.8337, 0.6324], ["Ga", 0.0021, 0.9971, 0.6326], ["Ga", 0.1692, 0.3345, 0.6322], ["Ga", 0.3319, 0.6646, 0.6342], ["Ga", 0.334, 0.1665, 0.6359], ["Ga", 0.5003, 0.4967, 0.6331], ["Ga", 0.6676, 0.8305, 0.6334], ["Ga", 0.5012, 0.9969, 0.6323], ["Ga", 0.6668, 0.3341, 0.6324], ["Ga", 0.8367, 0.6644, 0.632], ["Ga", 0.8303, 0.1613, 0.6313], ["N", 0.1678, 0.6661, 0.6182], ["N", 0.3358, 0.0008, 0.6191], ["N", 0.1685, 0.1669, 0.6189], ["N", 0.3354, 0.5011, 0.619], ["N", 0.4994, 0.83, 0.619], ["N", 0.4985, 0.3307, 0.6182], ["N", 0.6683, 0.664, 0.6193], ["N", 0.8347, 0.9957, 0.618], ["N", 0.6656, 0.1655, 0.6185], ["N", 0.8339, 0.4972, 0.6178], ["N", 0.0023, 0.8319, 0.6184], ["N", 0.9996, 0.3321, 0.6193], ["Ga", 0.1671, 0.6668, 0.5746], ["Ga", 0.3338, 0.0008, 0.5749], ["Ga", 0.1676, 0.1668, 0.5749], ["Ga", 0.334, 0.5007, 0.5747], ["Ga", 0.4996, 0.8326, 0.5748], ["Ga", 0.4992, 0.3325, 0.5747], ["Ga", 0.6668, 0.6663, 0.5748], ["Ga", 0.8336, 0.999, 0.5743], ["Ga", 0.6662, 0.1667, 0.5743], ["Ga", 0.8334, 0.4994, 0.5742], ["Ga", 0.0004, 0.8333, 0.5743], ["Ga", 0.0001, 0.3337, 0.5747], ["N", 0.0, 0.5, 0.56], ["N", 0.1667, 0.8333, 0.56], ["N", 0.0, 0.0, 0.56], ["N", 0.1667, 0.3333, 0.56], ["N", 0.3333, 0.6667, 0.56], ["N", 0.3333, 0.1667, 0.56], ["N", 0.5, 0.5, 0.56], ["N", 0.6667, 0.8333, 0.56], ["N", 0.5, 0.0, 0.56], ["N", 0.6667, 0.3333, 0.56], ["N", 0.8333, 0.6667, 0.56], ["N", 0.8333, 0.1667, 0.56], ["Ga", 0.0, 0.5, 0.5158], ["Ga", 0.1667, 0.8333, 0.5158], ["Ga", 0.0, 0.0, 0.5158], ["Ga", 0.1667, 0.3333, 0.5158], ["Ga", 0.3333, 0.6667, 0.5158], ["Ga", 0.3333, 0.1667, 0.5158], ["Ga", 0.5, 0.5, 0.5158], ["Ga", 0.6667, 0.8333, 0.5158], ["Ga", 0.5, 0.0, 0.5158], ["Ga", 0.6667, 0.3333, 0.5158], ["Ga", 0.8333, 0.6667, 0.5158], ["Ga", 0.8333, 0.1667, 0.5158], ["N", 0.1667, 0.6667, 0.5014], ["N", 0.3333, 1.0, 0.5014], ["N", 0.1667, 0.1667, 0.5014], ["N", 0.3333, 0.5, 0.5014], ["N", 0.5, 0.8333, 0.5014], ["N", 0.5, 0.3333, 0.5014], ["N", 0.6667, 0.6667, 0.5014], ["N", 0.8333, 1.0, 0.5014], ["N", 0.6667, 0.1667, 0.5014], ["N", 0.8333, 0.5, 0.5014], ["N", 0.0, 0.8333, 0.5014], ["N", 1.0, 0.3333, 0.5014], ["Ga", 0.1667, 0.6667, 0.4572], ["Ga", 0.3333, 1.0, 0.4572], ["Ga", 0.1667, 0.1667, 0.4572], ["Ga", 0.3333, 0.5, 0.4572], ["Ga", 0.5, 0.8333, 0.4572], ["Ga", 0.5, 0.3333, 0.4572], ["Ga", 0.6667, 0.6667, 0.4572], ["Ga", 0.8333, 1.0, 0.4572], ["Ga", 0.6667, 0.1667, 0.4572], ["Ga", 0.8333, 0.5, 0.4572], ["Ga", 0.0, 0.8333, 0.4572], ["Ga", 1.0, 0.3333, 0.4572], ["N", 0.0, 0.5, 0.4428], ["N", 0.1667, 0.8333, 0.4428], ["N", 0.0, 0.0, 0.4428], ["N", 0.1667, 0.3333, 0.4428], ["N", 0.3333, 0.6667, 0.4428], ["N", 0.3333, 0.1667, 0.4428], ["N", 0.5, 0.5, 0.4428], ["N", 0.6667, 0.8333, 0.4428], ["N", 0.5, 0.0, 0.4428], ["N", 0.6667, 0.3333, 0.4428], ["N", 0.8333, 0.6667, 0.4428], ["N", 0.8333, 0.1667, 0.4428], ["Ga", 0.0, 0.5, 0.3986], ["Ga", 0.1667, 0.8333, 0.3986], ["Ga", 0.0, 0.0, 0.3986], ["Ga", 0.1667, 0.3333, 0.3986], ["Ga", 0.3333, 0.6667, 0.3986], ["Ga", 0.3333, 0.1667, 0.3986], ["Ga", 0.5, 0.5, 0.3986], ["Ga", 0.6667, 0.8333, 0.3986], ["Ga", 0.5, 0.0, 0.3986], ["Ga", 0.6667, 0.3333, 0.3986], ["Ga", 0.8333, 0.6667, 0.3986], ["Ga", 0.8333, 0.1667, 0.3986], ["N", 0.1667, 0.6667, 0.3842], ["N", 0.3333, 1.0, 0.3842], ["N", 0.1667, 0.1667, 0.3842], ["N", 0.3333, 0.5, 0.3842], ["N", 0.5, 0.8333, 0.3842], ["N", 0.5, 0.3333, 0.3842], ["N", 0.6667, 0.6667, 0.3842], ["N", 0.8333, 1.0, 0.3842], ["N", 0.6667, 0.1667, 0.3842], ["N", 0.8333, 0.5, 0.3842], ["N", 0.0, 0.8333, 0.3842], ["N", 1.0, 0.3333, 0.3842], ["H", 0.3333, 1.0, 0.3612], ["H", 0.1667, 0.1667, 0.3612], ["H", 0.3333, 0.5, 0.3612], ["H", 0.5, 0.8333, 0.3612], ["H", 0.6667, 0.6667, 0.3612], ["H", 0.6667, 0.1667, 0.3612], ["H", 0.8333, 0.5, 0.3612], ["H", 0.0, 0.8333, 0.3612], ["H", 1.0, 0.3333, 0.3612], ["Ga", 0.0017, 0.5011, 0.9999], ["Ga", 0.1644, 0.8328, 0.9997], ["Ga", 0.9995, 0.0041, 0.0005], ["Ga", 0.1655, 0.335, 0.9976], ["Ga", 0.3345, 0.6708, 0.9983], ["Ga", 0.3268, 0.1613, 0.0009], ["Ga", 0.5028, 0.5036, 0.9995], ["Ga", 0.6666, 0.836, 0.0006], ["Ga", 0.4994, 0.0022, 0.9999], ["Ga", 0.6652, 0.3341, 0.0007], ["Ga", 0.8322, 0.6699, 0.0032], ["Ga", 0.8324, 0.1686, 0.9991], ["N", 0.1662, 0.6676, 0.0145], ["N", 0.3299, 0.9968, 0.015], ["N", 0.165, 0.1704, 0.0144], ["N", 0.3331, 0.5005, 0.0128], ["N", 0.5, 0.8364, 0.0145], ["N", 0.4962, 0.3329, 0.0139], ["N", 0.6652, 0.6693, 0.0158], ["N", 0.8334, 0.0034, 0.0143], ["N", 0.6685, 0.17, 0.0146], ["N", 0.8343, 0.5009, 0.0142], ["N", 0.0013, 0.838, 0.0148], ["N", 0.0002, 0.3341, 0.0137], ["Ga", 0.1671, 0.6671, 0.0583], ["Ga", 0.3329, 0.9991, 0.0586], ["Ga", 0.1665, 0.1678, 0.0584], ["Ga", 0.333, 0.4999, 0.0575], ["Ga", 0.4996, 0.8336, 0.0582], ["Ga", 0.4993, 0.3335, 0.0583], ["Ga", 0.6658, 0.6671, 0.0591], ["Ga", 0.8333, 0.0006, 0.0584], ["Ga", 0.6672, 0.1669, 0.0584], ["Ga", 0.8339, 0.4996, 0.0586], ["Ga", 0.0012, 0.8347, 0.0588], ["Ga", 0.0003, 0.3332, 0.058], ["N", 0.0, 0.5, 0.073], ["N", 0.1667, 0.8333, 0.073], ["N", 0.0, 0.0, 0.073], ["N", 0.1667, 0.3333, 0.073], ["N", 0.3333, 0.6667, 0.073], ["N", 0.3333, 0.1667, 0.073], ["N", 0.5, 0.5, 0.073], ["N", 0.6667, 0.8333, 0.073], ["N", 0.5, 0.0, 0.073], ["N", 0.6667, 0.3333, 0.073], ["N", 0.8333, 0.6667, 0.073], ["N", 0.8333, 0.1667, 0.073], ["Ga", 0.0, 0.5, 0.1172], ["Ga", 0.1667, 0.8333, 0.1172], ["Ga", 0.0, 0.0, 0.1172], ["Ga", 0.1667, 0.3333, 0.1172], ["Ga", 0.3333, 0.6667, 0.1172], ["Ga", 0.3333, 0.1667, 0.1172], ["Ga", 0.5, 0.5, 0.1172], ["Ga", 0.6667, 0.8333, 0.1172], ["Ga", 0.5, 0.0, 0.1172], ["Ga", 0.6667, 0.3333, 0.1172], ["Ga", 0.8333, 0.6667, 0.1172], ["Ga", 0.8333, 0.1667, 0.1172], ["N", 0.1667, 0.6667, 0.1316], ["N", 0.3333, 1.0, 0.1316], ["N", 0.1667, 0.1667, 0.1316], ["N", 0.3333, 0.5, 0.1316], ["N", 0.5, 0.8333, 0.1316], ["N", 0.5, 0.3333, 0.1316], ["N", 0.6667, 0.6667, 0.1316], ["N", 0.8333, 1.0, 0.1316], ["N", 0.6667, 0.1667, 0.1316], ["N", 0.8333, 0.5, 0.1316], ["N", 0.0, 0.8333, 0.1316], ["N", 1.0, 0.3333, 0.1316], ["Ga", 0.1667, 0.6667, 0.1758], ["Ga", 0.3333, 1.0, 0.1758], ["Ga", 0.1667, 0.1667, 0.1758], ["Ga", 0.3333, 0.5, 0.1758], ["Ga", 0.5, 0.8333, 0.1758], ["Ga", 0.5, 0.3333, 0.1758], ["Ga", 0.6667, 0.6667, 0.1758], ["Ga", 0.8333, 1.0, 0.1758], ["Ga", 0.6667, 0.1667, 0.1758], ["Ga", 0.8333, 0.5, 0.1758], ["Ga", 0.0, 0.8333, 0.1758], ["Ga", 1.0, 0.3333, 0.1758], ["N", 0.0, 0.5, 0.1902], ["N", 0.1667, 0.8333, 0.1902], ["N", 0.0, 0.0, 0.1902], ["N", 0.1667, 0.3333, 0.1902], ["N", 0.3333, 0.6667, 0.1902], ["N", 0.3333, 0.1667, 0.1902], ["N", 0.5, 0.5, 0.1902], ["N", 0.6667, 0.8333, 0.1902], ["N", 0.5, 0.0, 0.1902], ["N", 0.6667, 0.3333, 0.1902], ["N", 0.8333, 0.6667, 0.1902], ["N", 0.8333, 0.1667, 0.1902], ["Ga", 0.0, 0.5, 0.2344], ["Ga", 0.1667, 0.8333, 0.2344], ["Ga", 0.0, 0.0, 0.2344], ["Ga", 0.1667, 0.3333, 0.2344], ["Ga", 0.3333, 0.6667, 0.2344], ["Ga", 0.3333, 0.1667, 0.2344], ["Ga", 0.5, 0.5, 0.2344], ["Ga", 0.6667, 0.8333, 0.2344], ["Ga", 0.5, 0.0, 0.2344], ["Ga", 0.6667, 0.3333, 0.2344], ["Ga", 0.8333, 0.6667, 0.2344], ["Ga", 0.8333, 0.1667, 0.2344], ["N", 0.1667, 0.6667, 0.2488], ["N", 0.3333, 1.0, 0.2488], ["N", 0.1667, 0.1667, 0.2488], ["N", 0.3333, 0.5, 0.2488], ["N", 0.5, 0.8333, 0.2488], ["N", 0.5, 0.3333, 0.2488], ["N", 0.6667, 0.6667, 0.2488], ["N", 0.8333, 1.0, 0.2488], ["N", 0.6667, 0.1667, 0.2488], ["N", 0.8333, 0.5, 0.2488], ["N", 0.0, 0.8333, 0.2488], ["N", 1.0, 0.3333, 0.2488], ["H", 0.3333, 1.0, 0.2718], ["H", 0.1667, 0.1667, 0.2718], ["H", 0.3333, 0.5, 0.2718], ["H", 0.5, 0.8333, 0.2718], ["H", 0.6667, 0.6667, 0.2718], ["H", 0.6667, 0.1667, 0.2718], ["H", 0.8333, 0.5, 0.2718], ["H", 0.0, 0.8333, 0.2718], ["H", 1.0, 0.3333, 0.2718], ["O", 0.2214, 0.2179, 0.8787], ["O", 0.3642, 0.5433, 0.898], ["O", 0.3116, 0.6603, 0.6761], ["Zr", 0.6579, 0.3406, 0.7619], ["Al", 0.739, 0.7531, 0.8775], ["Zr", 0.6962, 0.5213, 0.9329], ["O", 0.6671, 0.827, 0.8514], ["O", 0.0387, 0.4166, 0.7726], ["Zr", 0.75, 0.0234, 0.8263], ["O", 0.0136, 0.5264, 0.6744], ["O", 0.3641, 0.9558, 0.8469], ["O", 0.6765, 0.1098, 0.9041], ["Zr", 0.6637, 0.9664, 0.7023], ["Zr", 0.9684, 0.6192, 0.8718], ["N", 0.872, 0.239, 0.8441], ["O", 0.8243, 0.4574, 0.8447], ["O", 0.6555, 0.3362, 0.6741], ["Zr", 0.2469, 0.0308, 0.8667], ["O", 0.1078, 0.3937, 0.889], ["O", 0.0023, 0.004, 0.9581], ["O", 0.3665, 0.7193, 0.8582], ["O", 0.1548, 0.6546, 0.9033], ["O", 0.8523, 0.6482, 0.6735], ["N", 0.1465, 0.6688, 0.7244], ["Zr", 0.448, 0.3951, 0.8817], ["O", 0.9821, 0.3138, 0.7188], ["O", 0.3964, 0.0368, 0.9004], ["Al", 0.1682, 0.6676, 0.943], ["Zr", 0.9915, 0.157, 0.6956], ["Zr", 0.069, 0.7614, 0.7623], ["O", 0.4968, 0.4805, 0.6748], ["O", 0.019, 0.0062, 0.6745], ["O", 0.1071, 0.8114, 0.8547], ["Zr", 0.4932, 0.9425, 0.8804], ["N", 0.3298, 0.6776, 0.956], ["O", 0.0263, 0.5022, 0.9576], ["Zr", 0.4796, 0.6648, 0.9332], ["Zr", 0.9632, 0.4189, 0.8156], ["Zr", 0.1469, 0.4981, 0.7065], ["N", 0.4958, 0.8388, 0.7347], ["O", 0.8881, 0.6516, 0.9095], ["O", 0.8782, 0.3991, 0.9003], ["Zr", 0.4322, 0.2747, 0.8109], ["O", 0.2163, 0.0793, 0.8245], ["Al", 0.0166, 0.6768, 0.6928], ["N", 0.2604, 0.8349, 0.7825], ["O", 0.712, 0.0402, 0.7835], ["O", 0.3486, 0.9953, 0.7228], ["O", 0.1294, 0.9829, 0.907], ["O", 0.9657, 0.1491, 0.9081], ["N", 0.3355, 0.1625, 0.6787], ["O", 0.5073, 0.0463, 0.9604], ["O", 0.5082, 0.9944, 0.6757], ["Zr", 0.3449, 0.3465, 0.7044], ["O", 0.957, 0.6079, 0.7956], ["O", 0.2983, 0.1263, 0.96], ["O", 0.2798, 0.2591, 0.7834], ["Zr", 0.1737, 0.1759, 0.9283], ["O", 0.002, 0.792, 0.7193], ["O", 0.1357, 0.3669, 0.8237], ["O", 0.3566, 0.5806, 0.7906], ["O", 0.1287, 0.7956, 0.9576], ["Zr", 0.7262, 0.2727, 0.871], ["Zr", 0.9831, 0.3357, 0.9277], ["O", 0.4885, 0.1564, 0.7839], ["Zr", 0.4918, 0.6721, 0.8263], ["Zr", 0.2504, 0.7773, 0.8266], ["Zr", 0.8639, 0.2083, 0.7572], ["Zr", 0.6871, 0.5287, 0.7015], ["O", 0.108, 0.5742, 0.8461], ["O", 0.5669, 0.8426, 0.907], ["O", 0.168, 0.8319, 0.6747], ["O", 0.1604, 0.1771, 0.7202], ["Zr", 0.7882, 0.6387, 0.8077], ["Zr", 0.2027, 0.3866, 0.7775], ["O", 0.6181, 0.5979, 0.8986], ["O", 0.634, 0.7014, 0.7934], ["O", 0.6237, 0.631, 0.7282], ["O", 0.829, 0.678, 0.962], ["Zr", 0.7611, 0.9975, 0.9268], ["O", 0.9469, 0.0455, 0.832], ["O", 0.6489, 0.1518, 0.7321], ["O", 0.0108, 0.171, 0.7751], ["O", 0.4834, 0.849, 0.8079], ["O", 0.4504, 0.4775, 0.8395], ["O", 0.9366, 0.8257, 0.7886], ["O", 0.7912, 0.3059, 0.7855], ["O", 0.6586, 0.8317, 0.6744], ["Zr", 0.9817, 0.837, 0.9341], ["O", 0.818, 0.1297, 0.6723], ["O", 0.8174, 0.6885, 0.852], ["O", 0.1447, 0.9819, 0.7558], ["O", 0.5403, 0.5418, 0.958], ["O", 0.1449, 0.313, 0.9552], ["Zr", 0.1608, 0.9952, 0.7087], ["O", 0.4534, 0.2387, 0.855], ["Zr", 0.3301, 0.8143, 0.7053], ["Zr", 0.4762, 0.9659, 0.773], ["Zr", 0.498, 0.6621, 0.7533], ["O", 0.8392, 0.1726, 0.9568], ["O", 0.6644, 0.847, 0.9592], ["Zr", 0.5117, 0.1701, 0.6987], ["O", 0.6181, 0.0723, 0.849], ["O", 0.6141, 0.3538, 0.9003], ["O", 0.7925, 0.4926, 0.7322], ["O", 0.5102, 0.3297, 0.725], ["O", 0.6504, 0.3497, 0.959], ["O", 0.3848, 0.3046, 0.9228], ["O", 0.8398, 0.0398, 0.7263], ["Al", 0.2303, 0.5722, 0.8806], ["Zr", 0.0513, 0.2312, 0.8579], ["N", 0.3071, 0.4819, 0.733], ["Zr", 0.0748, 0.0401, 0.7919], ["Zr", 0.4814, 0.1755, 0.9355], ["O", 0.8312, 0.8663, 0.9074], ["O", 0.1706, 0.3429, 0.675], ["N", 0.62, 0.4409, 0.7943]]}, "definitions": "The barrier for holes is the channel's valence edge less the insulator's, and that for electrons is the insulator's conduction edge less the channel's. By our own rule, the glass's valence edge passes over one filled level for every 20 anions, which in oxides usually puts it 0.2 to 0.7 eV under the highest, and with nitrogen can put it further. Its conduction edge passes over up to as many empty levels that are spread over fewer than ten atoms.", "run_times": ["r²SCAN and HSE06 on the channel's crystal (4 atoms): 11 s on 16 vCPUs (Intel Xeon).", "melt, quench and vibrations of the glass with PET-MAD, 6 runs (103 atoms): 1,138 to 2,050 s each on 4 vCPUs (AMD EPYC, Intel Xeon).", "r²SCAN relaxation of the glass in the DFT code, 6 runs (103 atoms): 181 to 484 s each on 16 vCPUs (AMD EPYC, Intel Xeon).", "levels of the glass in the DFT code, once with HSE06 and twice with dielectric-dependent PBE0, 6 runs (103 atoms): 314 to 489 s each on 16 vCPUs (Intel Xeon).", "melt and quench of the insulator on the channel with PET-MAD, 10 runs (285 atoms): 748 to 1,606 s each on 16 vCPUs (AMD EPYC, Intel Xeon).", "r²SCAN relaxation of the stack in the DFT code, 10 runs (375 atoms): 506 to 958 s each on 16 vCPUs (Intel Xeon)."]}